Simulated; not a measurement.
{"material": "amorphous SiO₂/largely crystalline HfO₂ with an oxide layer of 50% Ba and 50% Nb", "family": "dipole layers between amorphous silica and largely crystalline hafnia", "design": {"dopant": "Ba", "codopant": "Nb", "share": 50}, "added_cations_1e14_per_cm2": {"Ba": 3.63, "Nb": 3.63}, "method": "Learned potentials made this structure. NEP89 quenched the two films, and PET-MAD relaxed them, and then, with every mass set to 25 u, melted the middle of the stack at 5000 K, held it at 3200 K for 4.5 ps, cooled it to 1400 K in 9 ps and then to 100 K, and relaxed it. r²SCAN at 500 eV (PAW, Γ point, dipole correction) then relaxed it for up to 12 steps, towards 0.12 eV/Å. Atoms tagged 0 stayed where the potentials put them, and those tagged 2 moved as one body. The undoped stacks' and crystalline oxides' values were calculated beforehand in the DFT code, with the same PAW files. A threshold shift is the vacuum step of a blank, which is the same stack with a layer of HfO₂, less this stack's.", "check_against_measurements": "This method missed its check: for six elements, differences between mean shifts were 0.32 V off, where 0.25 was allowed and predicting no change gives 0.44. That supports a large change's direction, and not its size. The other quantities are unchecked. No measured shift was compared for Ba. No measured shift was compared for Nb.", "limits": "There is no silicon channel, gate metal or fixed charge, and the layer was put at the interface by hand. The potentials have no explicit long-range electrostatics. PET-MAD's energies favour large dipoles more than r²SCAN's do, so it probably exaggerates differences between layers. The slab's free faces can set its gap. The melt's height is fixed by an assumed volume for each oxide, which the added thickness mostly repeats.", "note": "This is one small glass. Its step scatters from glass to glass by 0.6 to 1.2 V, depending on the layer, so only the mean of many is a prediction. A state's shares are as the DFT code divides it among the atoms, and another division would give other shares.", "zero_of_the_shifts": "The blank only adds HfO₂ to HfO₂, which should shift nothing, yet its vacuum step lies 0.26 ± 0.05 V from that of the stack with no layer, for an unknown cause. So the zero of these shifts is unsure by about that much, and those from the blank were mostly more negative than the measured ones.", "threshold_shift_of_all_cells_V": {"mean": -0.804, "standard_error": 0.074, "cells": 128, "mean_from_the_stack_with_no_layer": -0.539}, "r2SCAN": {"vacuum_step_hafnia_less_silica_eV": -0.458, "slab_gap_eV": 3.069, "highest_filled_state_shares": {"Si": 0.04, "O": 0.94, "Hf": 0.01, "Nb": 0.01, "Ba": 0.01}, "lowest_empty_state_shares": {"Si": 0.0, "O": 0.31, "Hf": 0.03, "Nb": 0.65, "Ba": 0.0}, "threshold_shift_V": -1.517, "largest_force_left_eV_per_angstrom": 0.072, "dopants": {"Ba": {"effective_coordination_number": 6.12, "oxygen_bond_angstrom": 2.758, "share_of_its_oxygens_on_Si": 0.81, "share_of_its_oxygens_on_Hf": 0.14}, "Nb": {"effective_coordination_number": 4.4, "oxygen_bond_angstrom": 1.891, "share_of_its_oxygens_on_Si": 0.29, "share_of_its_oxygens_on_Hf": 0.53}}, "Si_O_Si_bridges": 41, "oxygens_on_one_Si": 14, "O_O_bonds": 0}, "structure_from_the_learned_potentials": {"cell_angstrom": [10.5, 10.5, 30.0], "elements": "Si Si O O O Si O Si Si O O Si O O Si O O O O O O Si O O Si Si Si Si O O O Si O O O O Si O Si O O O O O Si O O O Si O O Si O Si O O Si O O O Si O Si O O O O O Si O Si O O O O Hf O Hf O Hf O O Hf O Hf Hf O O Hf O O O Hf O Hf O Hf O O O Hf O Hf O Hf Hf O Hf O O O O O O O O O O O O Hf O O O O Hf Hf O O Hf O O O Hf Hf Hf O Hf O O Hf O O O Nb O O Nb O O Ba O O O Ba O Nb O Nb O O O O O Ba Ba", "tags": "0110110001000111101101101011110110011101111111001001001110100000110001002121111122221222211212122111112211122121112121212212121212222122211122111111111111111111111111", "positions_angstrom": [[5.265, 9.789, 6.37], [7.441, 5.863, 9.415], [1.716, 6.18, 13.367], [4.364, 3.748, 6.775], [8.601, 5.362, 10.546], [2.607, 4.857, 13.82], [2.082, 4.79, 7.426], [4.171, 7.804, 8.384], [0.012, 1.104, 7.097], [4.16, 9.78, 11.802], [4.382, 6.175, 8.103], [0.307, 8.926, 6.106], [2.952, 1.602, 7.58], [9.059, 2.004, 20.926], [9.435, 8.862, 11.468], [9.286, 3.822, 14.464], [5.581, 7.03, 14.939], [5.263, 8.869, 7.748], [10.227, 3.838, 11.858], [10.368, 10.21, 11.588], [6.665, 4.502, 8.896], [3.76, 8.191, 11.511], [1.791, 2.925, 9.327], [0.81, 10.486, 6.209], [0.571, 0.367, 12.874], [8.231, 9.89, 6.343], [1.106, 6.923, 12.047], [4.998, 8.549, 15.08], [3.508, 4.275, 12.605], [2.107, 0.778, 12.628], [0.596, 0.721, 8.595], [8.638, 4.349, 15.926], [1.409, 3.728, 14.027], [3.448, 6.298, 5.734], [4.139, 8.991, 5.444], [7.985, 9.194, 12.035], [3.289, 0.606, 11.542], [7.286, 2.007, 10.34], [2.056, 1.378, 8.913], [2.127, 8.101, 11.635], [9.351, 8.44, 9.89], [9.74, 0.674, 16.315], [6.616, 7.013, 10.112], [5.449, 2.772, 13.713], [10.134, 4.82, 10.514], [4.226, 1.878, 11.595], [1.498, 8.148, 5.315], [10.365, 4.466, 8.902], [10.45, 3.346, 13.418], [6.758, 9.815, 5.684], [2.825, 8.132, 7.525], [6.318, 3.159, 9.821], [8.307, 6.558, 8.195], [2.994, 7.885, 5.918], [4.055, 8.187, 9.901], [2.747, 0.47, 10.024], [4.744, 3.236, 12.36], [8.932, 0.849, 6.734], [10.153, 7.641, 12.319], [9.318, 9.075, 5.416], [3.603, 5.219, 6.995], [0.397, 2.699, 6.987], [4.455, 2.186, 7.382], [5.073, 0.924, 6.545], [5.658, 3.897, 11.172], [0.814, 5.907, 10.82], [5.297, 2.321, 8.781], [10.45, 8.149, 7.524], [1.056, 3.74, 8.095], [4.568, 7.19, 12.368], [9.045, 8.014, 8.354], [8.076, 9.159, 7.776], [2.025, 5.765, 24.626], [1.947, 1.82, 20.689], [9.021, 5.765, 24.622], [9.438, 7.24, 17.621], [0.747, 7.88, 16.529], [3.755, 6.015, 20.499], [7.262, 4.597, 19.015], [7.408, 0.468, 20.489], [9.014, 2.955, 24.682], [2.019, 0.514, 24.632], [0.272, 1.806, 24.26], [0.276, 0.553, 22.676], [8.808, 3.201, 19.235], [9.027, 9.644, 23.162], [9.026, 0.516, 24.633], [0.271, 3.279, 22.873], [3.773, 7.055, 24.258], [5.027, 8.981, 16.658], [2.048, 7.118, 20.957], [5.522, 8.204, 24.685], [7.211, 5.967, 20.464], [5.518, 0.514, 24.618], [1.954, 8.5, 19.476], [7.28, 0.547, 22.676], [2.023, 4.392, 23.154], [9.014, 4.863, 20.964], [2.015, 4.586, 21.017], [5.219, 3.69, 17.045], [5.426, 3.577, 19.059], [5.525, 10.28, 21.058], [9.018, 4.39, 23.156], [7.259, 5.801, 22.676], [0.39, 5.813, 20.553], [3.678, 0.574, 20.551], [0.743, 10.127, 18.769], [5.516, 4.394, 23.158], [2.025, 2.957, 24.682], [8.207, 7.089, 19.192], [2.023, 8.207, 24.684], [6.872, 0.922, 16.23], [1.964, 9.824, 21.046], [1.984, 2.38, 17.304], [7.277, 8.525, 22.873], [9.076, 9.85, 21.036], [5.518, 5.762, 24.636], [0.304, 4.501, 19.074], [3.761, 0.545, 22.67], [0.202, 2.123, 18.974], [5.523, 9.636, 23.155], [5.515, 2.955, 24.682], [5.516, 6.41, 17.503], [3.774, 8.521, 22.865], [6.732, 9.756, 18.766], [3.768, 1.805, 24.252], [2.031, 3.264, 19.264], [3.77, 3.269, 22.857], [4.062, 2.081, 19.294], [7.272, 7.054, 24.26], [0.276, 8.525, 22.863], [0.277, 5.802, 22.671], [7.265, 3.275, 22.863], [0.1, 0.729, 20.582], [0.276, 7.058, 24.254], [2.024, 9.643, 23.156], [3.777, 5.798, 22.674], [5.151, 8.324, 18.522], [8.471, 8.733, 16.744], [0.535, 9.73, 14.041], [7.268, 1.808, 24.254], [9.028, 8.205, 24.685], [2.041, 10.434, 16.368], [8.767, 3.294, 17.138], [0.648, 1.012, 17.422], [3.314, 8.423, 14.825], [3.386, 7.267, 18.816], [7.899, 10.434, 17.312], [3.566, 5.069, 15.12], [5.454, 4.65, 20.94], [7.38, 0.956, 13.582], [6.814, 2.219, 19.655], [10.277, 1.702, 13.357], [3.594, 4.622, 19.046], [4.297, 1.491, 15.914], [8.721, 0.839, 18.75], [5.359, 5.354, 16.044], [7.104, 4.787, 15.456], [1.627, 8.943, 15.374], [5.641, 9.713, 14.232], [0.315, 7.318, 19.137], [5.525, 7.174, 20.291], [9.323, 5.741, 16.392], [3.683, 9.713, 19.067], [6.51, 10.024, 10.009], [6.911, 6.583, 12.637]]}, "structure_after_r2SCAN": {"cell_angstrom": [10.5, 10.5, 30.0], "elements": "Si Si O O O Si O Si Si O O Si O O Si O O O O O O Si O O Si Si Si Si O O O Si O O O O Si O Si O O O O O Si O O O Si O O Si O Si O O Si O O O Si O Si O O O O O Si O Si O O O O Hf O Hf O Hf O O Hf O Hf Hf O O Hf O O O Hf O Hf O Hf O O O Hf O Hf O Hf Hf O Hf O O O O O O O O O O O O Hf O O O O Hf Hf O O Hf O O O Hf Hf Hf O Hf O O Hf O O O Nb O O Nb O O Ba O O O Ba O Nb O Nb O O O O O Ba Ba", "tags": "0110110001000111101101101011110110011101111111001001001110100000110001002121111122221222211212122111112211122121112121212212121212222122211122111111111111111111111111", "positions_angstrom": [[5.265, 9.789, 6.37], [7.398, 5.89, 9.39], [1.55, 6.275, 13.258], [4.364, 3.748, 6.775], [8.538, 5.4, 10.53], [2.45, 4.986, 13.736], [2.082, 4.79, 7.426], [4.171, 7.804, 8.384], [0.012, 1.104, 7.097], [4.052, 9.773, 11.823], [4.382, 6.175, 8.103], [0.307, 8.926, 6.106], [2.952, 1.602, 7.58], [8.934, 2.484, 20.698], [9.32, 8.967, 11.429], [9.121, 4.086, 14.282], [5.465, 7.395, 14.774], [5.263, 8.869, 7.748], [10.244, 3.955, 11.792], [10.194, 10.362, 11.514], [6.665, 4.502, 8.896], [3.642, 8.208, 11.468], [1.792, 2.926, 9.32], [0.81, 10.486, 6.209], [0.407, 0.517, 12.799], [8.231, 9.89, 6.343], [0.972, 7.05, 11.962], [4.85, 8.899, 14.879], [3.25, 4.279, 12.512], [1.968, 0.846, 12.563], [0.596, 0.721, 8.595], [8.48, 4.716, 15.712], [1.262, 3.874, 14.071], [3.448, 6.298, 5.734], [4.139, 8.991, 5.444], [7.849, 9.262, 11.954], [3.232, 0.627, 11.584], [7.162, 2.107, 10.508], [2.056, 1.378, 8.913], [2.008, 8.204, 11.539], [9.32, 8.47, 9.878], [9.647, 1.12, 16.144], [6.541, 7.048, 10.035], [5.395, 3.15, 13.664], [10.085, 4.911, 10.464], [4.22, 1.855, 11.765], [1.498, 8.148, 5.315], [10.365, 4.466, 8.902], [10.344, 3.516, 13.365], [6.758, 9.815, 5.684], [2.825, 8.132, 7.525], [6.229, 3.216, 9.843], [8.307, 6.558, 8.195], [2.994, 7.885, 5.918], [4.008, 8.261, 9.872], [2.787, 0.525, 10.031], [4.586, 3.372, 12.314], [8.932, 0.849, 6.734], [10.046, 7.774, 12.298], [9.318, 9.075, 5.416], [3.603, 5.219, 6.995], [0.397, 2.699, 6.987], [4.455, 2.186, 7.382], [5.073, 0.924, 6.545], [5.397, 3.995, 11.042], [0.692, 6.073, 10.707], [5.297, 2.321, 8.781], [10.45, 8.149, 7.524], [1.056, 3.74, 8.095], [4.407, 7.126, 12.261], [9.045, 8.014, 8.354], [8.076, 9.159, 7.776], [1.846, 6.263, 24.398], [1.763, 2.267, 20.436], [8.842, 6.263, 24.395], [9.314, 7.598, 17.393], [0.737, 8.185, 16.468], [3.576, 6.462, 20.268], [7.101, 5.022, 18.812], [7.22, 0.899, 20.262], [8.835, 3.453, 24.454], [1.841, 1.012, 24.404], [0.093, 2.304, 24.032], [0.097, 1.051, 22.449], [8.65, 3.629, 19.005], [8.848, 10.142, 22.935], [8.847, 1.014, 24.406], [0.092, 3.777, 22.646], [3.594, 7.552, 24.031], [4.812, 9.354, 16.446], [1.88, 7.57, 20.742], [5.344, 8.702, 24.458], [7.048, 6.414, 20.23], [5.339, 1.012, 24.391], [1.773, 8.924, 19.254], [7.102, 1.045, 22.448], [1.845, 4.89, 22.927], [8.839, 5.355, 20.76], [1.846, 5.043, 20.78], [5.149, 4.056, 16.868], [5.266, 4.012, 18.883], [5.343, 10.709, 20.821], [8.839, 4.888, 22.929], [7.08, 6.299, 22.449], [0.214, 6.252, 20.344], [3.493, 1.007, 20.328], [0.584, 10.54, 18.526], [5.337, 4.892, 22.931], [1.846, 3.455, 24.455], [8.019, 7.499, 18.903], [1.844, 8.705, 24.457], [6.803, 1.258, 15.997], [1.783, 10.278, 20.811], [1.934, 2.793, 17.095], [7.098, 9.023, 22.646], [8.901, 10.31, 20.812], [5.339, 6.26, 24.409], [0.097, 4.919, 18.863], [3.582, 1.043, 22.443], [0.045, 2.527, 18.675], [5.345, 10.134, 22.928], [5.336, 3.453, 24.455], [5.332, 6.785, 17.325], [3.595, 9.019, 22.638], [6.583, 10.164, 18.518], [3.589, 2.303, 24.025], [1.862, 3.703, 19.03], [3.591, 3.767, 22.63], [3.911, 2.521, 19.114], [7.093, 7.552, 24.033], [0.097, 9.023, 22.636], [0.098, 6.3, 22.444], [7.086, 3.773, 22.636], [-0.077, 1.171, 20.333], [0.097, 7.556, 24.027], [1.846, 10.141, 22.929], [3.598, 6.296, 22.447], [4.979, 8.758, 18.325], [8.44, 9.134, 16.525], [0.304, 9.899, 13.974], [7.09, 2.306, 24.027], [8.849, 8.702, 24.458], [1.956, 10.777, 16.134], [8.558, 3.682, 16.933], [0.608, 1.42, 17.179], [3.186, 8.72, 14.553], [3.207, 7.696, 18.597], [7.829, 10.826, 17.113], [3.45, 5.323, 14.966], [5.284, 5.117, 20.721], [7.261, 1.266, 13.358], [6.643, 2.649, 19.463], [10.16, 1.876, 13.282], [3.425, 5.053, 18.82], [4.254, 1.82, 15.805], [8.539, 1.277, 18.575], [5.216, 5.711, 15.879], [6.971, 5.192, 15.226], [1.54, 9.226, 15.238], [5.495, 10.073, 14.044], [0.108, 7.757, 18.972], [5.357, 7.62, 20.064], [9.211, 6.101, 16.132], [3.513, 10.15, 18.838], [6.385, 10.066, 10.003], [6.825, 6.687, 12.61]]}, "run_times": ["melt and quench of 2 cells with the learned potential PET-MAD, 64 runs (166 atoms): 2,887 to 5,037 s each on 4 vCPUs (AMD EPYC, Intel Xeon).", "r²SCAN relaxation, 128 runs (166 atoms): 111 to 1,310 s each on 16 vCPUs (AMD EPYC, Intel Xeon).", "HSE06 single point, 4 runs (166 atoms): 377 to 458 s each on 16 vCPUs (AMD EPYC)."]}